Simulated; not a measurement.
{"material": "amorphous Zr₇₆Ga₁₇Nb₇ oxide", "family": "optical oxide films and glasses", "design": {"base": "Zr", "second": "Ga", "second_percent": 17, "third": "Nb", "third_percent": 7, "fourth": null, "fourth_percent": 0}, "nominal_atomic_percent": {"Ga": 5.76, "Nb": 2.37, "O": 66.1, "Zr": 25.76}, "method": "One cell of this glass, which learned potentials quenched from the melt and DFT then relaxed. One cell's values scatter about the glass's. Springs kept the hot anions from pairing. So fast a quench leaves more disorder than a real glass has, and the composition may really crystallise or unmix. VASP then calculated the cells in r²SCAN+rVV10 at one k-point, without spin. A cell counts as relaxed if no force is over 0.15 eV/Å. A learned potential proposes how the ions follow a strain or a field, and directions in which it slides are pinned. That can leave one cell's modulus a fifth too high. The moduli are Voigt's averages, an upper bound. Neighbours are counted within 1.32 times the cation's usual distance to its three nearest anions, and their means are over the cations. The mean bond length averages each kind of bond's median. The formation energy is from the elements' crystals and molecules, whose runs had their own cutoff and k-meshes, with no correction. The electrons' responses are plain r²SCAN's. The spectrum is of independent electrons on a finer mesh, with the empty bands raised by HSE06's shift. Tauc's line is fitted where α is 30,000 to 200,000 per cm, and no gap is given where it ends well below the cells' lowest transitions. The index is at 633 nm, from ε∞ in a finite field, with that spectrum's dispersion.", "check_against_measurements": {"summary": "Against measurements on dense films and bulk glasses of oxides and oxynitrides, this method's mean error, and its root-mean-square error in a change, were: density 1% low and 5% (45 cases); Young's modulus 18% low and 21% (29 cases); index 1% high and 3% (34 cases); dielectric constant κ 3% low and 37% (76 cases); Tauc gap 13% low and 23% (31 cases, and 1 with no value). Over amorphous materials of all sorts, they were 1% high and 2% for 50 bond lengths, and 1% high and 13% for 53 coordination numbers. No formation energy or thermal conductivity was compared.", "properties": {"density": {"bar": "met", "least_change_taken_as_resolved": "12%"}, "Young's modulus": {"bar": "missed, with an error in a change of 21% (23% among films), against a bar of 11% and 64% for predicting no change", "least_change_taken_as_resolved": "26%"}, "refractive index": {"bar": "missed, with an error in a change of 4.1% among films, against a bar of 3.5% and 19% for predicting no change", "least_change_taken_as_resolved": "7%"}, "dielectric constant κ": {"bar": "missed, with an error in a change of 37% (45% among films), against a bar of 15% and 90% for predicting no change", "least_change_taken_as_resolved": "57%"}, "Tauc gap": {"bar": "missed, with an error in a change of 23%, against a bar of 9% and 39% for predicting no change", "least_change_taken_as_resolved": "26%"}, "mean bond length": {"bar": "missed, with an error in a change of 2.7% among films, against a bar of 2% and 22% for predicting no change", "least_change_taken_as_resolved": "4%"}, "mean coordination number": {"bar": "missed, with an error in a change of 13% (15% among films), against a bar of 10% and 69% for predicting no change", "least_change_taken_as_resolved": "17%"}}}, "known_limit": "In the comparison with measurements, five of nine films with much La or Zr had a calculated κ of 1.6 to 1.8 times the measured one, though two of LaLuO₃ had a third too little. So a rise in κ that comes from adding either may not be real.", "atoms_in_the_cell": {"Ga": 6, "Nb": 2, "O": 66, "Zr": 26}, "density_g_per_cm3": 5.484, "youngs_modulus_gpa": 126.768, "mean_coordination": 6.118, "mean_bond_length_angstrom": 2.085, "formation_energy_ev_per_atom": -3.342, "static_dielectric_constant": 21.679, "refractive_index": 2.17, "tauc_gap_ev": 4.777, "bulk_modulus_gpa": 125.024, "shear_modulus_gpa": 47.621, "electronic_dielectric_constant": 4.544, "hse06_gap_between_levels_at_gamma_ev": 4.636, "failures": [], "structure_from_the_learned_potential": {"cubic_cell_side_angstrom": 10.731, "positions_angstrom": {"Ga": [[2.375, 6.984, 5.162], [4.396, 8.751, 1.868], [2.827, 2.261, 5.88], [1.92, 6.284, 2.133], [1.059, 0.801, 9.76], [9.713, 8.111, 10.044]], "Nb": [[2.206, 3.121, 2.872], [6.388, 7.103, 3.663]], "O": [[1.42, 5.857, 6.253], [4.897, 5.385, 3.403], [6.442, 6.311, 5.415], [7.354, 8.504, 6.839], [9.648, 9.725, 5.239], [0.54, 8.343, 0.13], [6.007, 8.265, 9.226], [0.904, 2.814, 1.553], [3.674, 3.813, 6.788], [1.5, 0.16, 5.929], [1.777, 0.229, 0.894], [9.418, 7.166, 2.253], [9.887, 1.464, 3.825], [5.705, 5.852, 0.058], [7.277, 6.093, 8.037], [7.006, 0.808, 4.174], [9.672, 6.753, 5.084], [4.851, 3.568, 10.354], [7.699, 4.014, 0.271], [4.704, 0.822, 9.433], [1.338, 7.139, 3.648], [2.219, 6.054, 9.872], [2.96, 4.688, 1.62], [0.498, 5.511, 1.193], [10.209, 0.86, 0.022], [8.212, 9.133, 10.503], [9.161, 3.067, 5.644], [3.75, 3.12, 4.35], [1.712, 1.425, 3.562], [5.787, 0.646, 1.533], [3.975, 6.413, 6.003], [1.886, 3.966, 8.563], [9.935, 7.926, 8.246], [8.433, 3.192, 8.474], [10.433, 3.718, 10.044], [7.041, 6.086, 2.153], [3.947, 0.732, 4.989], [2.871, 7.828, 8.151], [6.57, 3.334, 5.279], [8.767, 0.772, 6.662], [9.84, 5.103, 7.078], [9.224, 4.38, 3.295], [5.911, 3.113, 8.034], [3.839, 10.407, 2.619], [4.811, 5.68, 8.298], [1.887, 10.036, 9.042], [4.816, 9.353, 7.295], [2.612, 8.749, 5.534], [3.174, 1.269, 7.444], [0.115, 1.504, 8.21], [9.211, 9.961, 2.291], [7.641, 8.472, 4.083], [4.808, 8.055, 3.618], [6.314, 8.729, 1.599], [3.869, 2.358, 1.936], [0.79, 9.753, 3.172], [4.006, 9.417, 0.108], [0.969, 2.927, 6.044], [6.465, 0.554, 7.041], [2.49, 2.147, 10.142], [7.438, 0.813, 9.985], [6.314, 3.091, 2.695], [1.363, 4.477, 3.829], [8.543, 1.741, 1.688], [8.683, 6.538, 10.481], [3.057, 7.515, 1.382]], "Zr": [[8.166, 2.659, 3.639], [2.862, 9.879, 7.281], [0.042, 0.661, 2.05], [7.602, 10.541, 1.192], [7.452, 2.38, 6.865], [8.87, 6.95, 7.013], [6.901, 7.477, 0.151], [10.479, 4.833, 5.086], [5.253, 4.409, 1.539], [10.494, 1.126, 5.725], [6.099, 10.335, 8.74], [2.789, 5.751, 7.837], [2.359, 8.191, 10.183], [5.126, 1.403, 3.402], [4.961, 4.618, 5.256], [7.701, 10.064, 5.567], [1.598, 4.199, 10.665], [5.579, 7.353, 7.348], [3.94, 2.685, 8.644], [9.987, 8.43, 3.627], [6.515, 4.598, 9.291], [2.486, 10.229, 4.149], [9.197, 5.441, 1.451], [8.767, 2.314, 10.382], [3.728, 0.7, 0.578], [10.655, 3.452, 7.985]]}}, "structure_relaxed_by_dft": {"cubic_cell_side_angstrom": 10.688, "positions_angstrom": {"Ga": [[2.444, 7.045, 5.123], [4.35, 8.742, 1.824], [2.545, 2.395, 5.929], [1.94, 6.254, 2.097], [1.08, 0.829, 9.657], [9.616, 8.071, 9.958]], "Nb": [[2.344, 3.12, 2.793], [6.257, 7.065, 3.678]], "O": [[1.385, 5.994, 6.256], [4.82, 5.188, 3.428], [6.393, 6.229, 5.396], [7.29, 8.428, 6.888], [9.588, 9.759, 5.175], [0.48, 8.422, 0.064], [5.921, 8.15, 9.258], [0.925, 2.843, 1.57], [3.495, 3.921, 6.738], [1.653, 0.508, 5.757], [1.829, 0.223, 0.753], [9.289, 7.173, 2.256], [9.995, 1.453, 3.814], [5.677, 5.786, 0.055], [7.212, 6.029, 8.004], [7.094, 0.781, 4.202], [9.631, 6.866, 5.046], [4.953, 3.436, 10.322], [7.629, 4.005, 0.385], [4.695, 0.84, 9.343], [1.248, 6.935, 3.686], [2.098, 6.119, 9.828], [2.952, 4.674, 1.514], [0.455, 5.516, 1.227], [10.194, 0.885, 10.666], [8.08, 9.105, 10.401], [9.001, 2.763, 5.705], [3.734, 2.796, 4.459], [1.836, 1.355, 3.33], [5.829, 0.638, 1.549], [3.966, 6.432, 6.001], [1.763, 4.015, 8.511], [9.883, 7.816, 8.172], [8.324, 3.203, 8.484], [10.311, 3.736, 10.017], [6.964, 6.027, 2.201], [4.285, 0.2, 4.94], [2.97, 7.841, 8.132], [6.498, 3.236, 5.274], [8.703, 0.581, 6.867], [9.688, 5.036, 6.837], [9.297, 4.386, 3.369], [5.819, 3.185, 7.89], [3.815, 10.425, 2.491], [4.722, 5.574, 8.321], [1.895, 10.05, 8.853], [4.856, 9.277, 7.285], [2.351, 8.804, 5.555], [3.284, 1.361, 7.326], [0.168, 1.559, 8.076], [9.215, 9.926, 2.287], [7.454, 8.437, 4.132], [4.588, 7.917, 3.579], [6.272, 8.658, 1.682], [4.022, 2.427, 1.956], [0.886, 9.605, 3.05], [4.058, 9.428, 0.041], [0.787, 3.105, 5.987], [6.376, 0.495, 7.067], [2.497, 2.23, 10.088], [7.398, 0.838, 9.974], [6.431, 3.023, 2.733], [1.647, 4.442, 3.891], [8.586, 1.716, 1.712], [8.62, 6.491, 10.451], [2.961, 7.568, 1.345]], "Zr": [[8.237, 2.619, 3.694], [2.988, 9.947, 7.16], [0.127, 0.66, 2.013], [7.607, 10.489, 1.218], [7.362, 2.268, 6.887], [8.767, 6.901, 6.926], [6.837, 7.4, 0.218], [10.663, 5.049, 4.981], [5.398, 4.275, 1.543], [10.339, 1.063, 5.793], [6.104, 10.22, 8.802], [2.716, 5.798, 7.833], [2.317, 8.268, 10.102], [5.179, 1.286, 3.483], [4.929, 4.516, 5.296], [7.599, 9.993, 5.629], [1.522, 4.228, 10.604], [5.497, 7.28, 7.401], [3.918, 2.767, 8.589], [9.979, 8.438, 3.592], [6.509, 4.559, 9.245], [2.531, 10.234, 4.078], [9.131, 5.415, 1.507], [8.72, 2.32, 10.407], [3.79, 0.774, 0.537], [10.493, 3.508, 7.917]]}}, "run_times": ["melt and quench on the learned potential PET-MAD-S 1.6 (with VASP's single points, to correct its pressure), 6 runs (98 to 100 atoms): 3,429 to 5,875 s each on 4 vCPUs (AMD EPYC, Intel Xeon).", "r²SCAN+rVV10 relaxation in VASP, 6 runs (98 to 100 atoms): 515 to 1,462 s each on 16 vCPUs (AMD EPYC, Intel Xeon).", "r²SCAN response to a field in VASP, 4 runs (98 to 100 atoms): 1,174 to 1,523 s each on 16 vCPUs (AMD EPYC, Intel Xeon).", "r²SCAN+rVV10 force constants in VASP, 4 runs (98 to 100 atoms): 688 to 1,288 s each on 16 vCPUs (AMD EPYC, Intel Xeon).", "r²SCAN+rVV10 elastic constants in VASP, 6 runs (98 to 100 atoms): 1,266 to 1,871 s each on 16 vCPUs (AMD EPYC, Intel Xeon).", "HSE06 levels in VASP, 4 runs (98 to 100 atoms): 197 to 237 s each on 16 vCPUs (AMD EPYC, Intel Xeon).", "r²SCAN optical spectrum in VASP, 4 runs (98 to 100 atoms): 651 to 1,067 s each on 16 vCPUs (AMD EPYC, Intel Xeon)."]}